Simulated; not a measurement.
{"formula": "PbFe3(PO4)(SO4)(OH)6", "space_group": "R3m", "property": "electronic permittivity and Born charges", "method": {"name": "HSE06 perturbation theory, with the ions held, on the structure from r²SCAN+U (U = 2.5 eV on Fe), in its magnetic order and averaged over that order's domains", "program": "dft", "known_error": "In our tests of HSE06 on 15 magnetic insulators, beside four in which it gave no value or didn't finish, the electronic permittivity was typically 6% from the measured one, and no crystal's mean error was much over 10%, except in two compounds of Eu, whose values were 20 and 51% too high, but no tested crystal was molecular or hydrogen-bonded."}, "notes": ["The indices and the reflectance, at normal incidence, hold well below the gap and above the vibrations, and the polarisability is by Clausius and Mossotti's relation. A single permittivity is a mean over directions, and the single index and the reflectance follow from the mean electronic permittivity. The principal indices are listed lowest first, and the birefringence is their spread.", "Tensors have x along a and y in the plane of a and b, and a Born tensor is that of the atom at its site's listed position, with a row for each direction of the field. An element's sites are numbered in the structure's order.", "The structure's stability wasn't tested in HSE06.", "The values leave out spin–orbit coupling.", "The remaining notes are on the crystal's structure and ground state.", "In our tests on oxides, the gap in r²SCAN with a U missed measured ones by 0.5 eV on average, and was about as often too wide as too narrow.", "r²SCAN+U can choose the wrong magnetic order, or give one to a crystal that really has none."], "caution": "The crystal's structure or ground state is in some doubt; see the notes after the results.", "values": {"electronic_permittivity": 3.51, "refractive_index": 1.87, "principal_refractive_indices": [1.869, 1.869, 1.88], "birefringence": 0.011, "reflectance_below_the_gap": 0.092, "electronic_polarisability_Å3_per_formula_unit": 28.2, "electronic_permittivity_tensor": [[3.49, 0, 0], [0, 3.49, 0], [0, 0, 3.53]], "born_charges_e": [{"site": "Pb", "mean": 3.43, "tensor": [[2.99, 0, 0], [0, 2.99, 0], [0, 0, 4.31]]}, {"site": "Fe", "mean": 3.66, "tensor": [[4.0, -0.44, -0.02], [-0.44, 3.49, 0.01], [-0.38, 0.22, 3.48]]}, {"site": "H1", "mean": 0.69, "tensor": [[0.95, -0.37, -0.3], [-0.37, 0.51, 0.17], [-0.48, 0.28, 0.6]]}, {"site": "H2", "mean": 0.59, "tensor": [[0.75, -0.25, -0.21], [-0.25, 0.46, 0.12], [-0.34, 0.2, 0.56]]}, {"site": "P", "mean": 4.01, "tensor": [[4.04, 0, 0], [0, 4.04, 0], [0, 0, 3.95]]}, {"site": "S", "mean": 4.12, "tensor": [[4.22, 0, 0], [0, 4.22, 0], [0, 0, 3.92]]}, {"site": "O1", "mean": -1.74, "tensor": [[-1.32, 0, 0], [0, -1.32, 0], [0, 0, -2.58]]}, {"site": "O2", "mean": -1.95, "tensor": [[-1.62, 0, 0], [0, -1.62, 0], [0, 0, -2.62]]}, {"site": "O3", "mean": -1.98, "tensor": [[-2.4, 0.78, -0.74], [0.78, -1.5, 0.43], [-0.44, 0.26, -2.05]]}, {"site": "O4", "mean": -1.83, "tensor": [[-1.7, -0.53, -0.09], [-0.53, -2.31, 0.05], [0.01, 0, -1.49]]}, {"site": "O5", "mean": -1.93, "tensor": [[-1.82, -0.38, -0.03], [-0.38, -2.26, 0.02], [0.11, -0.07, -1.7]]}, {"site": "O6", "mean": -1.81, "tensor": [[-2.3, 0.79, -0.67], [0.79, -1.39, 0.39], [-0.53, 0.3, -1.73]]}]}, "measured": ["Measured: refractive index 1.93 (corkite, at 589 nm, in the basal plane)."], "structure": {"cell": {"a": 7.317, "c": 16.776}, "sites": [["Pb", "3a", 0, 0, -0.0021], ["Fe", "9b", 0.164, 0.836, 0.8279], ["H", "9b", 0.1337, 0.8663, 0.556], ["H", "9b", 0.1978, 0.8022, 0.1083], ["P", "3a", 0, 0, 0.6843], ["S", "3a", 0, 0, 0.3091], ["O", "3a", 0, 0, 0.3967], ["O", "3a", 0, 0, 0.5937], ["O", "9b", 0.1144, 0.8856, 0.7172], ["O", "9b", 0.1264, 0.8736, 0.1303], ["O", "9b", 0.207, 0.793, 0.5357], ["O", "9b", 0.2229, 0.7771, 0.9461]], "relaxed_in": "r²SCAN+U (U = 2.5 eV on Fe)", "starting_structure": "a measured one from the Crystallography Open Database"}, "ground_state": {"method": "r²SCAN+U", "program": "dft", "energy_above_hull_meV_per_atom": 0, "magnetic_order": "antiferromagnetic"}, "notes_on_the_results": {"notes": ["The remaining notes are on the crystal's structure and ground state.", "A non-collinear magnetic order, of which none was calculated, is likely to be lower.", "In its magnetic order, a distortion shifts atoms by up to 0.08 Å, which is averaged out in the structure that is given."]}, "run_times": {"this_property": ["HSE06 single point (52 atoms, 12 k-points, spin-polarised): 1.9 min on 16 vCPUs (AMD EPYC).", "HSE06 DFPT permittivity and Born charges with their ground state (52 atoms, 12 k-points, further k-points of its own for the field's response, spin-polarised): 11 min on 32 vCPUs (AMD EPYC).", "Together these used 6.4 vCPU-hours."]}}